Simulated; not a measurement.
{"formula": "NiSi2", "space_group": "Fm-3m", "property": "core-level shift in X-ray photoemission", "of": {"line": "Si 2p", "reference": "silicon, in space group 227"}, "method": {"name": "r²SCAN without spin–orbit coupling, with a core electron lifted to the Fermi level on one atom in a supercell of 24 atoms, and the valence electrons relaxed (ΔSCF). Our own script subtracts the reference crystal's result", "program": "VASP 6.6.1, with our DFT code and pydefect 0.10.1 for a charged supercell's images", "known_error": "In our tests on 43 lines of metals it missed the measured shifts by 0.3 eV on average, and Pd's and Pt's in intermetallics were about 0.6 too high."}, "notes": ["The reference is counted from its valence band's top, so the shift is higher than it would be from its Fermi level, by up to its gap. The reference's hole is corrected for its periodic images, and that is subtracted with it.", "A positive shift is a higher binding energy than the reference's. The initial-state part is from the level's depth in the ground state, and the screening part is positive where the hole is screened less well than in the reference. Satellites, vibrations and surfaces are left out.", "The level's depth is from the crystal's own cell, and the screening part from two runs of the supercell with the same settings, with the hole and without. There the hole's atom is a species of its own, and the others may have softer PAW files.", "The reference was calculated at its measured structure."], "values": {"binding_energy_from_the_fermi_level_eV": 99.98, "binding_energy_shift_eV": 1.19, "initial_state_part_eV": 1.64, "screening_part_eV": -0.45, "counted_from": "the Fermi level", "reference_counted_from": "the valence band's top"}, "structure": {"cell": {"a": 5.384}, "sites": [["Ni", "4a", 0, 0, 0], ["Si", "8c", 0.25, 0.25, 0.25]], "relaxed_in": "r²SCAN", "starting_structure": "a measured one from the Crystallography Open Database"}, "ground_state": {"method": "r²SCAN", "program": "our DFT code", "energy_above_hull_meV_per_atom": 0, "magnetic_order": "none"}, "run_times": {"this_property": ["Our DFT code, r²SCAN DFPT permittivity and Born charges with their ground state (2 atoms, 9×9×9 k-mesh, 9×9×9 k-mesh for the density and further k-points of its own for the field's response): 3 s on 4 vCPUs (AMD EPYC).", "pydefect, image-charge correction: 2 s on 4 vCPUs (AMD EPYC).", "Its runs, timed or not, include those on its reference."]}}